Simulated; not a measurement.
{"formula": "Bi3SbO7", "space_group": "P-1", "property": "point defect", "of": {"defect": "W on Sb's site", "site": ["Sb", "1a", 0, 0, 0]}, "method": {"name": "DD-RSH-CAM supercell at one k-point, with the atoms held where r²SCAN left them after a search in PBEsol, and corrected for its size", "program": "Our DFT code for the hybrid's energies, with VASP 6.6.1 for the search and the defect's orbitals, our DFT code for the band gap and the permittivities, and pydefect 0.10.1 for the correction", "known_error": "Seventeen donors' levels were 0.19 eV from measured ones on average, but the six deeper than 0.1 eV were 0.4 off and the worst 1.7. Those checks against measurement, and any on this hybrid's levels in the notes, took its energies from VASP, and weren't repeated with our DFT code's, which are used here."}, "notes": ["Charges from +1 to −1 were calculated, in a supercell of 66 atoms whose images lie 10.0 Å apart. There, at one mean-value k-point, away from Γ, VASP relaxed twelve defect structures with PBEsol, and then, with r²SCAN, the best at each charge that the defect held. A relaxation stops, often at its first step in the second functional, once it is predicted to gain under 4 meV more in the first or 8 meV in the second, and that gain is counted. One that runs out of steps may have up to 50 meV left. The size correction (after Kumagai and Oba) uses a static permittivity of 18 to 54 by axis. Of two sites it is on the one that is lowest at a charge of +1, by 0.04 eV in PBEsol. Its other charges were started only there, and on another site its levels may differ.", "Where W has a partly filled d or f shell, its levels are less sure, since its structures and spins come from semilocal functionals, and a hybrid too can misplace such a shell.", "Each charge's spin was chosen at a k-point that splits degenerate levels, and in PBEsol unless another came close there, so a higher one may be the true one. Only the nearest neighbours are listed, so longer bonds may be left out.", "In our tests on nine oxides of Zn, Cd or main-group metals, DD-RSH-CAM's gap was always wider than the measured one, by 0.7 eV on average. So this gap may be too wide, and levels may lie nearer one edge or both than is given.", "Spin–orbit coupling is left out, though it is strong in the 5d shell of W, so any level or spin that involves that shell is less sure.", "The remaining notes are on the crystal's structure and ground state.", "With spin–orbit coupling a gap in r²SCAN is usually too narrow, so it needn't be nearer the real one than the gap without."], "caution": "Some of these results are doubtful; see the notes after them.", "values": {"host_band_gap_eV": 4.18, "stable_charges": [1, 0, -1], "transition_levels": [{"charges": "+1/0", "above_valence_band_eV": 3.07, "below_conduction_band_eV": 1.11}, {"charges": "0/-1", "above_valence_band_eV": 3.72, "below_conduction_band_eV": 0.46}]}, "structure": {"cell": {"a": 6.643, "b": 7.032, "c": 7.62, "alpha": 73.5, "beta": 89.24, "gamma": 75.84}, "sites": [["Bi", "2i", 0.2611, 0.543, 0.3678], ["Bi", "2i", 0.2647, 0.4962, 0.8777], ["Bi", "2i", 0.4883, 0.009, 0.2557], ["Sb", "1a", 0, 0, 0], ["Sb", "1b", 0, 0, 0.5], ["O", "2i", 0.0942, 0.9279, 0.2687], ["O", "2i", 0.1118, 0.7026, 0.6189], ["O", "2i", 0.1141, 0.7017, 0.0355], ["O", "2i", 0.2738, 0.0576, 0.524], ["O", "2i", 0.2741, 0.0499, 0.9424], ["O", "2i", 0.4703, 0.3775, 0.1839], ["O", "2i", 0.4722, 0.3381, 0.6371]], "relaxed_in": "r²SCAN", "starting_structure": "a measured one from the Crystallography Open Database"}, "ground_state": {"method": "r²SCAN", "program": "our DFT code", "energy_above_hull_meV_per_atom": 0, "magnetic_order": "none"}, "notes_on_the_results": {"notes": ["VASP then ran DD-RSH-CAM on four of the defect's structures and on the perfect cell, with the atoms held. Those are the states that were stable in r²SCAN or might become so, with any other spin that lay lowest in PBEsol but that neither of the two could hold, and the hybrid hasn't tested any other charge. The valence-band top is the perfect cell's highest level, moved by r²SCAN's step from its k-point to the true top, and the gap of 4.2 eV is DD-RSH-CAM's by our DFT code. These values leave out spin–orbit coupling, which narrows the ground state's gap by 0.25 eV. DD-RSH-CAM's share of exact exchange falls from 100% at short range to 19% at long range, which is the inverse of the crystal's electronic permittivity, and is half way between at 0.4 Å. Our DFT code then ran each of VASP's DD-RSH-CAM supercells again, with its own PAW files, starting from VASP's spins, and sought no other spin. The hybrid's energies and forces, the potentials for its size corrections and the perfect cell's levels are all our DFT code's. VASP's runs give only the shapes and heights of the defect's orbitals, which decide whether a state counts, and the atoms' shares of the spin.", "As the Fermi level rises through the gap, the defect's charge goes from +1 to 0, then −1. (+1/0) lies 3.07 eV above the valence-band top and 1.11 eV below the conduction-band bottom. (0/−1) lies 3.72 eV above the valence-band top and 0.46 eV below the conduction-band bottom.", "Counting from the valence-band top, the study from r²SCAN's energies, in HSE06's gap of 3.5 eV, has (+1/0) at 2.55 eV; (0/−1) unsettled at 3.00 eV. That puts (+1/0) 0.98 eV below HSE06's conduction-band bottom. That study's energy at a charge of 0 isn't plain r²SCAN's, whose self-interaction tends to spread a carrier. The trapped electron's energy is taken from its orbital, as calculated in the same structure without that carrier. That study's figures are by VASP.", "At a charge of +1, it has 6 O at 1.90 to 1.99 Å, where Sb had 6 O at 1.96 to 2.03 Å. At a charge of 0, with one unpaired electron and 80% of the atoms' spin on one W, it has 6 O at 1.89 to 2.03 Å, where Sb had 6 O at 1.96 to 2.03 Å. At a charge of −1, it has 6 O at 1.89 to 2.04 Å, where Sb had 6 O at 1.96 to 2.03 Å, and 2 O atoms have moved 0.6 to 0.8 Å off their sites.", "At a charge of −1, DD-RSH-CAM leaves a force of 1.0 eV/Å, net of any in the perfect cell, on an atom, so that state might gain up to some tenths of an eV by relaxing. With self-interaction taken out, the study in r²SCAN traps an electron 0.98 eV from the conduction-band bottom, at a charge of 0. Methods can differ by half an eV or more on such a carrier, even on one structure.", "The remaining notes are on the crystal's structure and ground state.", "Without spin–orbit coupling, a wide gap in r²SCAN of an oxide of Bi is typically within about 10% of the measured edge of absorption."]}, "run_times": {"this_property": ["Our DFT code, r²SCAN DFPT permittivity and Born charges with their ground state (22 atoms, 48 k-points, further k-points of its own for the field's response): 4 s on one H100 GPU.", "Our DFT code, RPA@r²SCAN dielectric matrix at one q-point with its ground state (22 atoms, 2 k-points, 1,378 empty bands, 150 eV screening cutoff): 32 s on 16 vCPUs (AMD EPYC).", "Our DFT code, DD-RSH-CAM single point (22 atoms, 36 k-points): 2.4 min on 16 vCPUs (AMD EPYC).", "Our DFT code, DD-RSH-CAM's screened stand-in single point with band energies (22 atoms, 36 k-points, bands at 3 k-points): 6.4 min on 16 vCPUs (AMD EPYC).", "Our DFT code, r²SCAN single point (22 atoms, 36 k-points): 13 s on 4 vCPUs (Intel Xeon 6975P-C).", "Our DFT code, HSE06 single point with band energies (22 atoms, 36 k-points, bands at 3 k-points): 4.4 min on 16 vCPUs (AMD EPYC).", "Our DFT code, r²SCAN single point with band energies (22 atoms, 60 k-points, bands at 4 k-points): 10 s on 16 vCPUs (AMD EPYC).", "Our DFT code, r²SCAN DFPT Γ-point phonons, permittivity and Born charges with their ground state (22 atoms, 48 k-points, further k-points of its own for the field's response): 2.1 min on 16 vCPUs (AMD EPYC).", "pydefect, finite-size charge corrections, 22 runs: 2 to 4 s each on 4 vCPUs (AMD EPYC), summing to 56 s.", "Our DFT code, DD-RSH-CAM single point of a supercell, 5 runs (66 atoms, 1 k-point): from 5.5 min (spin-polarised) to 10 min on 4 vCPUs (Intel Xeon), summing to 37 min.", "Its runs, timed or not, include those on the perfect crystal, and the semilocal search for the defect's structures."]}}